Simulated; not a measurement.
{"formula": "Bi2Mg4O9", "space_group": "P-3c1", "property": "point defect", "of": {"defect": "Gd on Bi's site"}, "method": {"name": "HSE06 supercell at one k-point, with the atoms held where r²SCAN left them after a search in PBEsol, and corrected for its size, with the 4f electrons of Gd held in the core, as many as Gd³⁺ has", "program": "VASP 6.6.1, with our DFT code for the band gap and the permittivities, and pydefect 0.10.1 for the correction", "known_error": "This sort of defect wasn't checked systematically, but donors' levels deeper than 0.1 eV were 0.3 eV from measured ones on average, and anion vacancies' 0.5 eV; any level at which the 4f shell of Gd gains or loses an electron is missing, and so is any charge that needs one."}, "notes": ["Charges from +4 to −2 were calculated, in a supercell of 120 atoms whose images lie 10.6 Å apart. There, at one mean-value k-point, away from Γ, VASP relaxed 26 defect structures with PBEsol, and then, with r²SCAN, the best at each charge that the defect held. A relaxation stops, often at its first step in the second functional, once it is predicted to gain under 4 meV more in the first or 8 meV in the second, and that gain is counted. One that runs out of steps may have up to 50 meV left. The size correction (after Kumagai and Oba) uses a static permittivity of 9.8 to 13.7 by axis.", "The 4f electrons of Gd are held in the core, so any band edge, level or trapping that they would bring is left out.", "Each charge's spin was chosen at a k-point that splits degenerate levels, and in PBEsol unless another came close there, so a higher one may be the true one. Only the nearest neighbours are listed, so longer bonds may be left out.", "In such a compound of Bi, HSE06's gap may be too wide as well as too narrow, and the levels' depths err with it.", "The remaining notes are on the crystal's structure and ground state.", "The gap in r²SCAN is typically 20 to 30% too narrow, by our tests."], "caution": "Some of these results are doubtful; see the notes after them.", "structure": {"cell": {"a": 5.287, "c": 14.23}, "sites": [["Bi", "4c", 0, 0, 0.1406], ["Mg", "4d", "1/3", "2/3", 0.0166], ["Mg", "4d", "1/3", "2/3", 0.3124], ["O", "6f", 0.2966, 0, 0.25], ["O", "12g", 0.0298, 0.3704, 0.9163]], "relaxed_in": "r²SCAN", "starting_structure": "a calculated one from the Alexandria database"}, "values": {"host_band_gap_eV": 2.85, "stable_charges": null, "transition_levels": [{"charges": "+3/+2", "above_valence_band_eV": null, "below_conduction_band_eV": null}, {"charges": "+2/+1", "above_valence_band_eV": null, "below_conduction_band_eV": null}, {"charges": "+1/-1", "above_valence_band_eV": null, "below_conduction_band_eV": null}, {"charges": "-1/-2", "above_valence_band_eV": 1.84, "below_conduction_band_eV": 1.0}]}, "ground_state": {"method": "r²SCAN", "program": "our DFT code", "energy_above_hull_meV_per_atom": 0, "magnetic_order": "none"}, "notes_on_the_results": {"notes": ["VASP then ran HSE06 on seven of the defect's structures and on the perfect cell, with the atoms held. Those are the states that were stable in r²SCAN or might become so, and the hybrid hasn't tested any other charge. The valence-band top is the perfect cell's highest level, moved by r²SCAN's step from its k-point to the true top, and the gap of 2.8 eV is HSE06's by our DFT code. These values leave out spin–orbit coupling, which widens the ground state's gap by 0.04 eV.", "The study in r²SCAN has these doubts. At a charge of +1, but for the move of the valence-band top to HSE06's, holes are bound hardly more deeply than in the perfect crystal, if at all, and may lie on the host. So that charge isn't counted. Whether a charge more positive than 0 is stable isn't known, since that turns on an energy that this method can't give. The hybrid ran only on its structures, so a level beside a charge of +1 isn't settled here either.", "As the Fermi level rises through the gap, the defect's charge seems to go from +3 to +2, then +1, then −1, then −2. (+3/+2) isn't settled, and came out 0.72 eV above the valence-band top and 2.13 eV below the conduction-band bottom. (+2/+1) isn't settled, and came out 0.88 eV above the valence-band top and 1.97 eV below the conduction-band bottom. (+1/−1) isn't settled, and came out 1.12 eV above the valence-band top and 1.73 eV below the conduction-band bottom. It takes more than one electron at once (negative U), and there the charge 0 lies 0.13 eV higher. (−1/−2) lies 1.84 eV above the valence-band top and 1.00 eV below the conduction-band bottom.", "Counting from the valence-band top, the study from r²SCAN's energies, in the same gap, has (+3/+2) at 0.55 eV; (+2/+1) at 0.57 eV; (+1/0) at 1.13 eV; (0/−1) at 1.54 eV; (−1/−2) at 2.07 eV. Not all of that study's levels are settled.", "At a charge of −2, it has 6 O at 2.17 to 2.43 Å, where Bi had 6 O at 2.05 to 2.21 Å. At a charge of −1, with one unpaired electron and 59% of the atoms' spin on one O, it has 6 O at 2.15 to 2.39 Å, where Bi had 6 O at 2.05 to 2.21 Å. At a charge of +1, with three unpaired electrons and 65% of the atoms' spin on three O, it has 6 O at 2.24 to 2.28 Å, where Bi had 6 O at 2.05 to 2.21 Å. At a charge of +2, with two unpaired electrons and 62% of the atoms' spin on three O, it has 6 O at 2.10 to 2.53 Å, where Bi had 6 O at 2.05 to 2.21 Å (of which 1 O is now 2.72 Å away), and lies 0.8 Å off the site, and one O atom has moved 1.6 Å off its site, and two O have formed a bond of 1.40 Å. At a charge of +3, with one unpaired electron and 70% of the atoms' spin on two O, it has 6 O at 2.07 to 2.44 Å, where Bi had 6 O at 2.05 to 2.21 Å (of which 1 O is now 2.81 Å away), and lies 0.9 Å off the site, and one O atom has moved 1.6 Å off its site, and two O have formed a bond of 1.46 Å.", "At a charge of +2, HSE06 leaves a force of 1.6 eV/Å, net of any in the perfect cell, on an atom, so that state might gain up to some tenths of an eV by relaxing."]}, "run_times": {"this_property": ["Our DFT code, HSE06 single point with band energies (30 atoms, 36 k-points, bands at 1 k-point): 78 s on 16 vCPUs (AMD EPYC).", "Our DFT code, r²SCAN single point with band energies (30 atoms, 72 k-points, bands at 4 k-points): 20 s on 4 vCPUs (AMD EPYC).", "Our DFT code, r²SCAN DFPT Γ-point phonons, permittivity and Born charges with their ground state (30 atoms, 50 k-points, further k-points of its own for the field's response): 2.0 min on 16 vCPUs (AMD EPYC).", "pydefect, finite-size charge corrections, 42 runs: 2 to 8 s each on 4 vCPUs, summing to 2.3 min.", "Its runs, timed or not, include those on the perfect crystal, and the semilocal search for the defect's structures."]}}